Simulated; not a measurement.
{"formula": "BeO", "space_group": "P4_2/mnm", "property": "surface energy and band edges", "of": {"face": "(1 1 0)", "termination": "half a plane of Be2O2, with Be at 1.13 Å beneath it as cut"}, "method": {"name": "r²SCAN on a slab, with HSE06 for the band edges that are marked so", "program": "dft", "known_error": "In our tests on ten faces, ionisation energies were on average 0.4 eV off in HSE06 and 0.8 in r²SCAN, and up to 1.1 and 1.7 too low (MgO), and seven faces' affinities 0.3 and 0.4 eV off on average, and up to 0.9 and 1.2; the surface energy is untested."}, "notes": ["The band edges are the crystal's own, and leave out the face's states in the gap.", "The cut leaves half of one plane on each side, and a face that ends in a whole plane can have very different values.", "The cut breaks 22.9 Be–O (1.67 Å) bonds per nm², for the two new faces together.", "The slab is bare and stoichiometric. A learned potential (PET-OMat) chose its cut and starting positions, from which r²SCAN relaxed it, with its middle held. A reconstruction may have been missed.", "The remaining notes are on the crystal's structure and ground state.", "A real form can lie above another if it is made at high pressure or temperature. DFT can also misrank two forms, as r²SCAN puts rutile above anatase, and hcp Co above bcc.", "The gap in r²SCAN is typically 20 to 30% too narrow, by our tests."], "caution": "Some of these results are doubtful; see the notes after them.", "structure": {"cell": {"a": 4.604, "c": 2.683}, "sites": [["Be", "4f", 0.1733, 0.1733, 0], ["O", "4g", 0.1889, 0.8111, 0]], "relaxed_in": "r²SCAN", "starting_structure": "a calculated one from the Materials Project", "slab": {"atoms": 48, "thickness_A": 19.5, "surface_cell": {"a": 2.68, "b": 6.51, "gamma": 90.0}}}, "values": {"surface_energy_J_per_m2": 1.53, "ionisation_energy_eV": 7.53, "electron_affinity_eV": -0.55, "ionisation_energy_hse06_eV": 8.32, "electron_affinity_hse06_eV": -0.82, "gap_at_face_eV": 6.25, "filled_surface_states_above_valence_top_eV": 0.29, "empty_surface_states_below_conduction_bottom_eV": 1.54, "tensile_surface_stress_averaged_over_directions_N_per_m": -0.7, "outer_atoms_move_out_from_slab_middle_A": {"Be": -0.31, "O": -0.12}}, "measured": ["Measured on BeO (P63mc): electron affinity 1.5 eV."], "ground_state": {"method": "r²SCAN", "program": "dft", "energy_above_hull_meV_per_atom": 15, "magnetic_order": "none"}, "notes_on_the_results": {"notes": ["The lowest of the face's empty states lies only 0.99 eV under the vacuum level, and so may reach well outside the face.", "The gap is wider than any in our tests, so the band edges may be off by more than in those.", "The remaining notes are on the crystal's structure and ground state.", "The crystal lies 15 meV per atom above another structure of this formula, a measured one (COD 9008861) in space group P6_3mc."]}, "run_times": {"this_property": ["The learned potential PET-OMat, first guess at the structure, which DFT may not use (8 atoms): 12 s on 4 vCPUs (AMD EPYC).", "The learned potential PET-OMat, screening and relaxations of candidate slabs, 3 runs (at most 128 atoms): from 34 s (1 face) to 4.4 min (13 faces) on 16 vCPUs (AMD EPYC), summing to 5.7 min.", "r²SCAN relaxation in a fixed cell, 6 runs (cell with vacuum): from 7 s (24 atoms, 24 k-points, 4 steps) to 13 s (40 atoms, 24 k-points, 4 steps) on 16 vCPUs (AMD EPYC), summing to 60 s.", "r²SCAN single point, 10 runs: from 4 s (8 atoms, 256 k-points) to 17 s (32 atoms, 32 k-points, cell with vacuum) on 4 vCPUs (AMD EPYC), summing to 88 s.", "r²SCAN single point, 2 runs (cell with vacuum): 7 s (40 atoms, 40 k-points) and 9 s (48 atoms, 32 k-points) on 16 vCPUs (AMD EPYC).", "r²SCAN single point with band energies, 3 runs (cell with vacuum): from 13 s (48 atoms, 25 k-points, bands at 17 k-points) to 19 s (40 atoms, 40 k-points, bands at 43 k-points) on 16 vCPUs (AMD EPYC), summing to 47 s.", "r²SCAN single point with band energies, 2 runs (8 atoms, bands at 1 k-point): 4 s (108 k-points) and 4 s (128 k-points) on 4 vCPUs (AMD EPYC).", "HSE06 single point with band energies (8 atoms, 108 k-points, bands at 1 k-point): 7 s on 16 vCPUs (Intel Xeon).", "HSE06 single point, 3 runs (cell with vacuum): from 20 s (24 atoms, 15 k-points) to 1.7 min (32 atoms, 10 k-points) on 16 vCPUs (AMD EPYC), summing to 2.5 min.", "Together these used 2.9 vCPU-hours.", "These runs were for 3 cuts of its faces together."]}}